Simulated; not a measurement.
{"formula": "C2H3O3PPb", "space_group": "R-3", "property": "Bader charges", "method": {"name": "r²SCAN+rVV10, with Bader's analysis of the density", "program": "our DFT code", "known_error": "In our tests on over 100 crystals, our DFT code's and VASP's mean charges of an element differed by 0.01 e in the median, and by about 0.3 e at most, in perchlorates, where our DFT code's match a calculation with all the electrons."}, "notes": ["Sites are numbered by element in the order of the structure's list, and are given only where an element's atoms differ by 0.05 e or more.", "A Bader charge is not an oxidation state: in a salt it's usually smaller, and in an alloy it also counts how the atoms share the space.", "Our own script averages the atoms' charges, and gives any maximum of the density on a bond between two like atoms of a non-metal or metalloid to those atoms.", "The values leave out spin–orbit coupling.", "The remaining notes are on the crystal's structure and ground state.", "The gap in r²SCAN+rVV10 is typically 20 to 30% too narrow, by our tests."], "structure": {"cell": {"a": 19.703, "c": 6.841}, "sites": [["Pb", "18f", 0.0487, 0.4464, 0.3603], ["H", "18f", 0.0267, 0.0761, 0.3141], ["H", "18f", 0.0359, 0.8973, 0.8329], ["H", "18f", 0.0901, 0.8755, 0.3521], ["C", "18f", 0.0174, 0.1212, 0.2505], ["C", "18f", 0.0705, 0.1968, 0.2708], ["P", "18f", 0.0578, 0.4516, 0.8382], ["O", "18f", 0.009, 0.4045, 0.0137], ["O", "18f", 0.0159, 0.761, 0.9468], ["O", "18f", 0.0117, 0.474, 0.6973]], "relaxed_in": "r²SCAN+rVV10", "starting_structure": "a measured one from the Crystallography Open Database"}, "values": {"mean_charges_e": {"Pb": 1.5, "H": 0.05, "C": -0.4, "P": 3.7, "O": -1.52}, "charges_of_unlike_sites_e": {"C1": -0.08, "C2": -0.73}, "mean_basin_volumes_Å3": {"Pb": 24.4, "H": 7.2, "C": 14.9, "P": 3.4, "O": 15.8}}, "ground_state": {"method": "r²SCAN+rVV10", "program": "our DFT code", "energy_above_hull_meV_per_atom": 142, "magnetic_order": "none"}, "run_times": {"this_property": ["Our DFT code, r²SCAN+rVV10 single point with Bader charges (60 atoms, 54 k-points): 38 s on 16 vCPUs (AMD EPYC)."]}}